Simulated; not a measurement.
{"formula": "C27H18Br2", "space_group": "C2", "property": "Bader charges", "method": {"name": "r²SCAN+rVV10, with Bader's analysis of the density", "program": "our DFT code", "known_error": "In our tests on over 100 crystals, our DFT code's and VASP's mean charges of an element differed by 0.01 e in the median, and by about 0.3 e at most, in perchlorates, where our DFT code's match a calculation with all the electrons."}, "notes": ["Sites are numbered by element in the order of the structure's list, and are given only where an element's atoms differ by 0.05 e or more.", "A Bader charge is not an oxidation state: in a salt it's usually smaller, and in an alloy it also counts how the atoms share the space.", "Our own script averages the atoms' charges, and gives any maximum of the density on a bond between two like atoms of a non-metal or metalloid to those atoms.", "The remaining notes are on the crystal's structure and ground state.", "In a crystal of molecules, the gap in r²SCAN+rVV10 was typically 35 to 45% narrower than by G₀W₀ in our tests."], "values": {"mean_charges_e": {"C": -0.03, "H": 0.06, "Br": -0.1}, "charges_of_unlike_sites_e": {"C1": -0.49, "C2": -0.03, "C3": 0.03, "C4": -0.03, "C5": 0.19, "C6": -0.12, "C7": -0.03, "C8": -0.02, "C9": 0.01, "C10": -0.05, "C11": -0.05, "C12": -0.04, "C13": -0.04, "C14": -0.04}, "mean_basin_volumes_Å3": {"C": 11.3, "H": 6.8, "Br": 36.2}}, "structure": {"cell": {"a": 14.291, "b": 7.657, "c": 10.211, "beta": 106.8}, "sites": [["C", "2a", 0, 0, 0], ["C", "4c", 0.0159, 0.7046, 0.8012], ["C", "4c", 0.0138, 0.8785, 0.2224], ["C", "4c", 0.0187, 0.5765, 0.2971], ["C", "4c", 0.0264, 0.0096, 0.8874], ["C", "4c", 0.0801, 0.9184, 0.3485], ["C", "4c", 0.0846, 0.6207, 0.422], ["C", "4c", 0.0989, 0.1406, 0.8726], ["C", "4c", 0.1155, 0.7926, 0.4483], ["C", "4c", 0.1299, 0.2723, 0.9711], ["C", "4c", 0.1378, 0.1362, 0.7619], ["C", "4c", 0.1992, 0.3936, 0.9603], ["C", "4c", 0.2076, 0.258, 0.7517], ["C", "4c", 0.2388, 0.3866, 0.8507], ["H", "4c", 0.0065, 0.4432, 0.7239], ["H", "4c", 0.0677, 0.6717, 0.8986], ["H", "4c", 0.0992, 0.2787, 0.0566], ["H", "4c", 0.1117, 0.5226, 0.5004], ["H", "4c", 0.1139, 0.0365, 0.684], ["H", "4c", 0.1675, 0.8279, 0.5448], ["H", "4c", 0.2069, 0.9816, 0.1575], ["H", "4c", 0.2222, 0.4947, 0.0372], ["H", "4c", 0.2381, 0.2512, 0.6662], ["Br", "4c", 0.1282, 0.1506, 0.3835]], "relaxed_in": "r²SCAN+rVV10", "starting_structure": "a measured one from the Crystallography Open Database"}, "ground_state": {"method": "r²SCAN+rVV10", "program": "our DFT code", "energy_above_hull_meV_per_atom": 206, "magnetic_order": "none"}, "notes_on_the_results": {"notes": ["The basins leave out 7% of the cell, where the density is under 0.001 electrons per bohr³."]}, "run_times": {"this_property": ["Our DFT code, r²SCAN+rVV10 single point with Bader charges (47 atoms, 72 k-points): 31 s on 16 vCPUs (AMD EPYC)."]}}